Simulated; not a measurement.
{"formula": "La5Mg4Ga4", "space_group": "I4/m", "property": "orbital make-up of the electronic states", "method": {"name": "r²SCAN, with Löwdin's projections of the states", "program": "our DFT code", "known_error": "In our tests on 61 crystals, our DFT code and VASP agreed within 0.05 eV on a centre and 1 point on a share nine times in ten, but another choice of orbitals often changes a share by 10 to 60% of itself, and typically moves a centre by 0.1 eV, or by 0.3 for an early metal's d and 0.7 for a metal's p."}, "notes": ["Our DFT code projects the states on free atoms' orbitals, made orthogonal by Löwdin's method, and our own script averages over energy, so counts and shares are approximate.", "A shell's centre is the mean energy of the middle 80% of its filled states, over all its element's atoms, and its marks are the means around their 10% and 90% points. Its count includes its share of the bonds, so a formally empty shell has one too.", "Energies are from the Fermi level, and states are counted down to −12 eV, or −17 for La 5d, Ga 4s and Ga 4p. A shell may have gaps between its marks, so its centre is a mean and needn't be a level. Weight in a distant band can pull a mark far out, and the centre too.", "Densities of states are of both spins, and are converged to about 5%, except beside narrow peaks and in dips. Those at the Fermi level are averaged over about 0.1 eV, so beside a steep edge they take in its tail.", "The rest of the states lies in shells that aren't named, such as most elements' outer s, or in no orbital, as between the atoms. Most metals' empty p shells aren't projected on, so their neighbours' counts and shares take in part of that weight.", "The d shell of La is wide enough to take in part of the neighbours' states, so its weight in the filled states and at the Fermi level can be too high.", "The f shell of La is empty in the free atom, so its count is mixed in from other states, and its weight in the filled states and at the Fermi level depends much on the projection."], "caution": "The crystal's structure or ground state is in some doubt; see the notes after the results.", "values": {"filled_shells": {"La 5d": {"electrons_per_atom": 2.2, "centre_eV": -1.39, "lower_mark_eV": -4.8, "upper_mark_eV": -0.2}, "La 4f": {"electrons_per_atom": 0.1, "centre_eV": -0.88, "lower_mark_eV": -3.1, "upper_mark_eV": -0.1}, "Ga 4s": {"electrons_per_atom": 1.3, "centre_eV": -6.02, "lower_mark_eV": -6.8, "upper_mark_eV": -3.6}, "Ga 4p": {"electrons_per_atom": 2.7, "centre_eV": -1.47, "lower_mark_eV": -3.2, "upper_mark_eV": -0.4}}, "states_at_the_fermi_level_per_eV_per_atom": 0.63, "mean_states_per_eV_per_atom_in_ranges_from_the_fermi_level": {"−1.5 to 0 eV": 0.81, "−0.3 to 0 eV": 0.6, "0 to 0.3 eV": 0.69, "0 to 1.5 eV": 0.76}, "shares_at_the_fermi_level_percent": {"La 5d": 58, "Ga 4p": 23, "La 4f": 5, "Ga 4s": 1, "the rest": 13}, "states_at_the_fermi_level_per_eV_per_atom_of_its_element": {"La 5d": 0.95, "La 4f": 0.089, "Ga 4s": 0.023, "Ga 4p": 0.46}}, "structure": {"cell": {"a": 12.301, "c": 4.581}, "sites": [["La", "2a", 0, 0, 0], ["La", "8h", 0.2951, 0.3668, 0], ["Mg", "8h", 0.1042, 0.578, 0], ["Ga", "8h", 0.0551, 0.2584, 0]], "relaxed_in": "r²SCAN", "starting_structure": "a calculated one from the Alexandria database"}, "ground_state": {"method": "r²SCAN", "program": "our DFT code", "energy_above_hull_meV_per_atom": 49, "magnetic_order": "ferromagnetic"}, "notes_on_the_results": {"notes": ["Within 1.5 eV of the Fermi level the density of states, per eV and atom and averaged over about 0.1 eV, is highest (1.18) at −0.85 eV. It stays above half of that from −1.53 to −0.28 eV, which reaches beyond those 1.5 eV. Within 1.5 eV of the Fermi level it is lowest (0.57) at −0.20 eV.", "The remaining notes are on the crystal's structure and ground state.", "DFT often gives a metal weak moments that the real one lacks, so this one's may not be real."]}, "run_times": {"this_property": ["Our DFT code, r²SCAN single point with density of states, 2 runs (13 atoms, 8×8×8 k-mesh, 15×15×15 k-mesh for the density of states, spin-polarised): 9.1 to 9.8 min each on 16 vCPUs (AMD EPYC)."]}}